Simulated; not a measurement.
{"formula": "SrMnS2", "space_group": "Cmcm", "property": "magnetic ground state among collinear orders", "method": {"name": "r²SCAN", "program": "dft", "known_error": "On insulators without a U in our tests, it told rightly whether a magnet has a net moment or is an antiferromagnet in 124 of 135, missed measured ordered moments by 0.4 μB on average, and gave an order to 9 of 22 that really have none. Its competing phases and elements may have used any of our builds. Put on one zero, their energies agreed within 0.13 meV per atom in nine of ten, but about one magnetic run in fifty ended in another state."}, "notes": ["The moments are spins alone, and a site's is that within a sphere whose radius is about 0.4 of its atom's shortest bond."], "caution": "Some of these results are doubtful; see the notes after them.", "values": {"magnetic_order": "antiferromagnetic", "kind_of_order_is_decided_in_this_method": true, "net_moment_μB_per_formula_unit": 0.0, "site_moments_μB": {"Mn": [4.01, -4.01]}, "list_of_orders": [{"order": "the ground state's order (spins opposed in all of the Mn–Mn pairs at 4.00 Å, all at 4.83 Å and half at 5.32 Å)", "energy_meV_per_magnetic_atom": -151}, {"order": "spins opposed in all of the Mn–Mn pairs at 4.00 Å, half at 4.83 Å and half at 5.32 Å", "energy_meV_per_magnetic_atom": -117}, {"order": "spins opposed in none of the Mn–Mn pairs at 4.00 Å, all at 4.83 Å and all at 5.32 Å", "energy_meV_per_magnetic_atom": -86}, {"order": "spins opposed in none of the Mn–Mn pairs at 4.00 Å, all at 4.83 Å and none at 5.32 Å", "energy_meV_per_magnetic_atom": -81}, {"order": "parallel spins", "energy_meV_per_magnetic_atom": 0}]}, "structure": {"cell": {"a": 3.976, "b": 13.455, "c": 6.965}, "sites": [["Sr", "4c", 0, 0.3839, 0.25], ["Mn", "4c", 0, 0.1199, 0.25], ["S", "4a", 0, 0, 0], ["S", "4c", 0, 0.7155, 0.25]], "relaxed_in": "r²SCAN", "starting_structure": "a calculated one from the Alexandria database"}, "ground_state": {"method": "r²SCAN", "program": "dft", "energy_above_hull_meV_per_atom": 32}, "notes_on_the_results": {"notes": ["By their coarse meshes of k-points, the list's energies can be several meV off.", "Spins are opposed in all of the Mn–Mn pairs at 3.98 Å and in all at 4.75 Å. The spins form (110) layers 0.9 to 2.9 Å apart, two up and two down. The pairs that S bridges at over 140° are Mn–S–Mn at 4.75 Å (180°), all opposed.", "This is the lowest state found from nine collinear starts. The list's distances and energies, per Mn, are from rougher runs with fewer k-points, on the structure relaxed from parallel spins. With the two compared states relaxed and with the full k-points, this state lies 167 meV per Mn below parallel spins. The list leaves out further states, from −76 up.", "Without a U, the gap in r²SCAN of a compound with moments on an open d shell can be several times too narrow."]}}